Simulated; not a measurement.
{"material": "amorphous Hf₀.₉Dy₀.₁O₁.₉₅ on 4H-SiC", "family": "amorphous insulators on GaN and silicon carbide", "design": {"channel": "4H-SiC", "host": "Hf", "guest": "Dy", "share": 0.1, "nitrogen": 0}, "what": "one periodic stack of amorphous Hf₀.₉Dy₀.₁O₁.₉₅ and 4H-SiC(0001), with two interfaces", "formula": "Dy4Hf31C120H24O80Si120", "method": "Quenched from the melt with the learned potential PET-MAD, and partly relaxed in r²SCAN (our DFT code) with the channel's inner planes held. The barriers use this stack's line-up, HSE06 edges for the channel, and dielectric-dependent PBE0 edges for the vibrating glass. The channel is two mirrored halves, whose backs are capped with hydrogen and face each other across a gap.", "check_against_measurements": {"summary": "Barriers for holes were compared with 18 photoemission values from three groups, mostly of simple oxides on GaN. A change of insulator within one group's values was 0.63 eV off, against 1.03 eV for predicting no change, but among the metal oxides alone it was hardly better than predicting no change. Barriers for electrons failed the same check (1.6 eV off, no better than no change), and oxynitrides, the interface's own dipole and the other properties are unchecked.", "properties": {"barrier for holes": {"bar": "missed, with an error in a change of 0.63 eV, where 0.5 was allowed and predicting no change gives 1.03", "least_change_taken_as_resolved": "0.65 eV"}}, "failed": {"barrier for electrons": "an error in a change of 1.63 eV, against a bar of 0.50 and 1.60 for predicting no change"}}, "known_limit": "Against 12 measured cases on GaN and SiC, ten of this method's conduction edges were within about 0.8 eV, as often high as low. MgO's was about 3 eV too low, and that of an oxide of Al and Ti 1.5 eV too high. So a change in the barrier for electrons between insulators was no better than predicting none. Where our DFT code holds a lanthanide's 4f shell in the core, it uses pslibrary's PAW files with an added f projector. That projector was set by agreement with VASP, so a repeat in VASP isn't wholly independent.", "caveats": ["The learned potential treated Dy as Y. DFT has Dy with its 4f shell in the core, so the edges leave out any 4f levels.", "By our own rule, a cell is partly crystallised if its cations' strongest Bragg peak is over half a perfect crystal's. Glassy ones have 0.15 to 0.4 of it, and some lie between.", "The hybrid's gaps of these glasses can miss those of real films by about 2 eV either way. Silica's is 9.9 eV against a measured 8.9 (Afanas'ev and Stesmans, 2000), and MgO's barriers on GaN are 2.3 eV for holes and 0.1 for electrons, against a measured 1.2 and 2.8 (Supardan and colleagues, 2019)."], "against_photoemission": "This very pair wasn't compared. In the check's HfO₂ on 4H-SiC, the insulator's conduction edge over the channel's valence edge is 0.23 eV above one group's measured value, and the barrier for holes is 0.57 eV above one group's measured value. This design may miss by another amount.", "quench_ps": 13.8, "partly_crystallised": false, "strongest_bragg_peak_of_the_cations": 0.358, "barriers_ev": {"electrons": 1.014, "holes": 1.864}, "r2scan_gap_at_one_k_point_ev": 2.748, "largest_force_left_ev_angstrom": 0.073, "structure_from_learned_potential": {"lattice_angstrom": [[9.228, 5.328, 0.0], [-9.228, 5.328, 0.0], [0.0, 0.0, 46.082]], "sites_fractional": [["Si", 0.0021, 0.5025, 0.5923], ["Si", 0.1657, 0.8325, 0.5946], ["Si", 0.0039, 0.0032, 0.5957], ["Si", 0.1676, 0.3364, 0.5945], ["Si", 0.3351, 0.6721, 0.5953], ["Si", 0.3315, 0.173, 0.5974], ["Si", 0.4997, 0.5011, 0.5943], ["Si", 0.6683, 0.8366, 0.5931], ["Si", 0.507, 0.0019, 0.5966], ["Si", 0.6676, 0.3345, 0.5977], ["Si", 0.8336, 0.6685, 0.5926], ["Si", 0.8349, 0.168, 0.594], ["C", 0.1686, 0.6691, 0.5802], ["C", 0.3362, 0.0037, 0.584], ["C", 0.1676, 0.1701, 0.5811], ["C", 0.3342, 0.5032, 0.5815], ["C", 0.502, 0.8363, 0.5807], ["C", 0.5014, 0.3344, 0.5826], ["C", 0.6659, 0.6679, 0.5806], ["C", 0.8362, 0.0021, 0.5811], ["C", 0.6681, 0.1695, 0.5821], ["C", 0.832, 0.4995, 0.581], ["C", 0.0014, 0.8357, 0.5808], ["C", 0.001, 0.3343, 0.5806], ["Si", 0.1673, 0.6674, 0.5397], ["Si", 0.3341, 0.0011, 0.5413], ["Si", 0.167, 0.1672, 0.5403], ["Si", 0.3334, 0.5005, 0.5402], ["Si", 0.5, 0.834, 0.54], ["Si", 0.5001, 0.3329, 0.5409], ["Si", 0.6661, 0.6667, 0.5397], ["Si", 0.8341, 0.0005, 0.54], ["Si", 0.6664, 0.1672, 0.5406], ["Si", 0.8323, 0.4992, 0.54], ["Si", 0.0006, 0.8341, 0.54], ["Si", 0.0002, 0.3331, 0.5397], ["C", 0.1667, 0.5, 0.5265], ["C", 0.3333, 0.8333, 0.5265], ["C", 0.1667, 1.0, 0.5265], ["C", 0.3333, 0.3333, 0.5265], ["C", 0.5, 0.6667, 0.5265], ["C", 0.5, 0.1667, 0.5265], ["C", 0.6667, 0.5, 0.5265], ["C", 0.8333, 0.8333, 0.5265], ["C", 0.6667, 1.0, 0.5265], ["C", 0.8333, 0.3333, 0.5265], ["C", 0.0, 0.6667, 0.5265], ["C", 0.0, 0.1667, 0.5265], ["Si", 0.1667, 0.5, 0.4854], ["Si", 0.3333, 0.8333, 0.4854], ["Si", 0.1667, 1.0, 0.4854], ["Si", 0.3333, 0.3333, 0.4854], ["Si", 0.5, 0.6667, 0.4854], ["Si", 0.5, 0.1667, 0.4854], ["Si", 0.6667, 0.5, 0.4854], ["Si", 0.8333, 0.8333, 0.4854], ["Si", 0.6667, 1.0, 0.4854], ["Si", 0.8333, 0.3333, 0.4854], ["Si", 0.0, 0.6667, 0.4854], ["Si", 0.0, 0.1667, 0.4854], ["C", 0.1667, 0.6667, 0.4717], ["C", 0.3333, 0.0, 0.4717], ["C", 0.1667, 0.1667, 0.4717], ["C", 0.3333, 0.5, 0.4717], ["C", 0.5, 0.8333, 0.4717], ["C", 0.5, 0.3333, 0.4717], ["C", 0.6667, 0.6667, 0.4717], ["C", 0.8333, 0.0, 0.4717], ["C", 0.6667, 0.1667, 0.4717], ["C", 0.8333, 0.5, 0.4717], ["C", 0.0, 0.8333, 0.4717], ["C", 0.0, 0.3333, 0.4717], ["Si", 0.1667, 0.6667, 0.4308], ["Si", 0.3333, 0.0, 0.4308], ["Si", 0.1667, 0.1667, 0.4308], ["Si", 0.3333, 0.5, 0.4308], ["Si", 0.5, 0.8333, 0.4308], ["Si", 0.5, 0.3333, 0.4308], ["Si", 0.6667, 0.6667, 0.4308], ["Si", 0.8333, 0.0, 0.4308], ["Si", 0.6667, 0.1667, 0.4308], ["Si", 0.8333, 0.5, 0.4308], ["Si", 0.0, 0.8333, 0.4308], ["Si", 0.0, 0.3333, 0.4308], ["C", 1.0, 0.5, 0.4172], ["C", 0.1667, 0.8333, 0.4172], ["C", 0.0, 0.0, 0.4172], ["C", 0.1667, 0.3333, 0.4172], ["C", 0.3333, 0.6667, 0.4172], ["C", 0.3333, 0.1667, 0.4172], ["C", 0.5, 0.5, 0.4172], ["C", 0.6667, 0.8333, 0.4172], ["C", 0.5, 1.0, 0.4172], ["C", 0.6667, 0.3333, 0.4172], ["C", 0.8333, 0.6667, 0.4172], ["C", 0.8333, 0.1667, 0.4172], ["Si", 1.0, 0.5, 0.3761], ["Si", 0.1667, 0.8333, 0.3761], ["Si", 0.0, 0.0, 0.3761], ["Si", 0.1667, 0.3333, 0.3761], ["Si", 0.3333, 0.6667, 0.3761], ["Si", 0.3333, 0.1667, 0.3761], ["Si", 0.5, 0.5, 0.3761], ["Si", 0.6667, 0.8333, 0.3761], ["Si", 0.5, 1.0, 0.3761], ["Si", 0.6667, 0.3333, 0.3761], ["Si", 0.8333, 0.6667, 0.3761], ["Si", 0.8333, 0.1667, 0.3761], ["C", 0.1667, 0.6667, 0.3624], ["C", 0.3333, 0.0, 0.3624], ["C", 0.1667, 0.1667, 0.3624], ["C", 0.3333, 0.5, 0.3624], ["C", 0.5, 0.8333, 0.3624], ["C", 0.5, 0.3333, 0.3624], ["C", 0.6667, 0.6667, 0.3624], ["C", 0.8333, 0.0, 0.3624], ["C", 0.6667, 0.1667, 0.3624], ["C", 0.8333, 0.5, 0.3624], ["C", 0.0, 0.8333, 0.3624], ["C", 0.0, 0.3333, 0.3624], ["H", 0.1667, 0.6667, 0.3392], ["H", 0.3333, 0.0, 0.3392], ["H", 0.1667, 0.1667, 0.3392], ["H", 0.3333, 0.5, 0.3392], ["H", 0.5, 0.8333, 0.3392], ["H", 0.5, 0.3333, 0.3392], ["H", 0.6667, 0.6667, 0.3392], ["H", 0.8333, 0.0, 0.3392], ["H", 0.6667, 0.1667, 0.3392], ["H", 0.8333, 0.5, 0.3392], ["H", 0.0, 0.8333, 0.3392], ["H", 0.0, 0.3333, 0.3392], ["Si", 0.0064, 0.5025, 0.998], ["Si", 0.1649, 0.8352, 0.0017], ["Si", 0.0018, 0.0032, 0.9994], ["Si", 0.1681, 0.3347, 0.9983], ["Si", 0.3363, 0.6749, 0.0003], ["Si", 0.3352, 0.1718, 0.9997], ["Si", 0.5054, 0.506, 0.9999], ["Si", 0.6663, 0.8359, 0.9997], ["Si", 0.4975, 0.0035, 0.0004], ["Si", 0.6685, 0.3323, 0.9985], ["Si", 0.8356, 0.6704, 0.9998], ["Si", 0.8302, 0.1658, 0.9984], ["C", 0.1671, 0.6686, 0.0141], ["C", 0.3326, 0.0043, 0.0139], ["C", 0.1687, 0.1705, 0.0131], ["C", 0.3347, 0.5029, 0.0121], ["C", 0.5019, 0.8389, 0.0137], ["C", 0.5036, 0.3368, 0.0127], ["C", 0.6686, 0.6701, 0.0139], ["C", 0.8343, 0.0021, 0.0127], ["C", 0.6663, 0.1681, 0.0134], ["C", 0.836, 0.5007, 0.0114], ["C", 0.9992, 0.8362, 0.0139], ["C", 0.0006, 0.3329, 0.012], ["Si", 0.1664, 0.6665, 0.0547], ["Si", 0.3334, 0.0011, 0.0548], ["Si", 0.167, 0.1676, 0.0544], ["Si", 0.3332, 0.5001, 0.0541], ["Si", 0.5004, 0.8345, 0.0547], ["Si", 0.5009, 0.3339, 0.0543], ["Si", 0.667, 0.6673, 0.0546], ["Si", 0.8335, 0.0005, 0.0541], ["Si", 0.6667, 0.1671, 0.0545], ["Si", 0.8339, 0.4998, 0.0537], ["Si", 0.9994, 0.8338, 0.0547], ["Si", 0.0002, 0.3331, 0.0538], ["C", 0.1667, 0.5, 0.0682], ["C", 0.3333, 0.8333, 0.0682], ["C", 0.1667, 1.0, 0.0682], ["C", 0.3333, 0.3333, 0.0682], ["C", 0.5, 0.6667, 0.0682], ["C", 0.5, 0.1667, 0.0682], ["C", 0.6667, 0.5, 0.0682], ["C", 0.8333, 0.8333, 0.0682], ["C", 0.6667, 1.0, 0.0682], ["C", 0.8333, 0.3333, 0.0682], ["C", 0.0, 0.6667, 0.0682], ["C", 0.0, 0.1667, 0.0682], ["Si", 0.1667, 0.5, 0.1093], ["Si", 0.3333, 0.8333, 0.1093], ["Si", 0.1667, 1.0, 0.1093], ["Si", 0.3333, 0.3333, 0.1093], ["Si", 0.5, 0.6667, 0.1093], ["Si", 0.5, 0.1667, 0.1093], ["Si", 0.6667, 0.5, 0.1093], ["Si", 0.8333, 0.8333, 0.1093], ["Si", 0.6667, 1.0, 0.1093], ["Si", 0.8333, 0.3333, 0.1093], ["Si", 0.0, 0.6667, 0.1093], ["Si", 0.0, 0.1667, 0.1093], ["C", 0.1667, 0.6667, 0.123], ["C", 0.3333, 0.0, 0.123], ["C", 0.1667, 0.1667, 0.123], ["C", 0.3333, 0.5, 0.123], ["C", 0.5, 0.8333, 0.123], ["C", 0.5, 0.3333, 0.123], ["C", 0.6667, 0.6667, 0.123], ["C", 0.8333, 0.0, 0.123], ["C", 0.6667, 0.1667, 0.123], ["C", 0.8333, 0.5, 0.123], ["C", 0.0, 0.8333, 0.123], ["C", 0.0, 0.3333, 0.123], ["Si", 0.1667, 0.6667, 0.1639], ["Si", 0.3333, 0.0, 0.1639], ["Si", 0.1667, 0.1667, 0.1639], ["Si", 0.3333, 0.5, 0.1639], ["Si", 0.5, 0.8333, 0.1639], ["Si", 0.5, 0.3333, 0.1639], ["Si", 0.6667, 0.6667, 0.1639], ["Si", 0.8333, 0.0, 0.1639], ["Si", 0.6667, 0.1667, 0.1639], ["Si", 0.8333, 0.5, 0.1639], ["Si", 0.0, 0.8333, 0.1639], ["Si", 0.0, 0.3333, 0.1639], ["C", 1.0, 0.5, 0.1775], ["C", 0.1667, 0.8333, 0.1775], ["C", 0.0, 0.0, 0.1775], ["C", 0.1667, 0.3333, 0.1775], ["C", 0.3333, 0.6667, 0.1775], ["C", 0.3333, 0.1667, 0.1775], ["C", 0.5, 0.5, 0.1775], ["C", 0.6667, 0.8333, 0.1775], ["C", 0.5, 1.0, 0.1775], ["C", 0.6667, 0.3333, 0.1775], ["C", 0.8333, 0.6667, 0.1775], ["C", 0.8333, 0.1667, 0.1775], ["Si", 1.0, 0.5, 0.2186], ["Si", 0.1667, 0.8333, 0.2186], ["Si", 0.0, 0.0, 0.2186], ["Si", 0.1667, 0.3333, 0.2186], ["Si", 0.3333, 0.6667, 0.2186], ["Si", 0.3333, 0.1667, 0.2186], ["Si", 0.5, 0.5, 0.2186], ["Si", 0.6667, 0.8333, 0.2186], ["Si", 0.5, 1.0, 0.2186], ["Si", 0.6667, 0.3333, 0.2186], ["Si", 0.8333, 0.6667, 0.2186], ["Si", 0.8333, 0.1667, 0.2186], ["C", 0.1667, 0.6667, 0.2322], ["C", 0.3333, 0.0, 0.2322], ["C", 0.1667, 0.1667, 0.2322], ["C", 0.3333, 0.5, 0.2322], ["C", 0.5, 0.8333, 0.2322], ["C", 0.5, 0.3333, 0.2322], ["C", 0.6667, 0.6667, 0.2322], ["C", 0.8333, 0.0, 0.2322], ["C", 0.6667, 0.1667, 0.2322], ["C", 0.8333, 0.5, 0.2322], ["C", 0.0, 0.8333, 0.2322], ["C", 0.0, 0.3333, 0.2322], ["H", 0.1667, 0.6667, 0.2555], ["H", 0.3333, 0.0, 0.2555], ["H", 0.1667, 0.1667, 0.2555], ["H", 0.3333, 0.5, 0.2555], ["H", 0.5, 0.8333, 0.2555], ["H", 0.5, 0.3333, 0.2555], ["H", 0.6667, 0.6667, 0.2555], ["H", 0.8333, 0.0, 0.2555], ["H", 0.6667, 0.1667, 0.2555], ["H", 0.8333, 0.5, 0.2555], ["H", 0.0, 0.8333, 0.2555], ["H", 0.0, 0.3333, 0.2555], ["O", 0.0637, 0.1424, 0.8956], ["O", 0.3238, 0.002, 0.6729], ["Hf", 0.1438, 0.0026, 0.7557], ["O", 0.8357, 0.6791, 0.9643], ["O", 0.1631, 0.6865, 0.6789], ["Hf", 0.9816, 0.912, 0.8796], ["O", 0.5244, 0.5128, 0.9638], ["Hf", 0.2336, 0.8624, 0.8297], ["O", 0.7697, 0.8575, 0.6805], ["O", 0.548, 0.8607, 0.7508], ["O", 0.7805, 0.2224, 0.8376], ["O", 0.3869, 0.4816, 0.7309], ["O", 0.0479, 0.9936, 0.7165], ["O", 0.8391, 0.1684, 0.63], ["Hf", 0.7431, 0.8947, 0.7667], ["O", 0.3395, 0.3097, 0.9121], ["O", 0.6759, 0.839, 0.6292], ["O", 0.9049, 0.4529, 0.6785], ["O", 0.4798, 0.6081, 0.6791], ["O", 0.2013, 0.9032, 0.7871], ["Hf", 0.09, 0.5854, 0.7183], ["O", 0.8874, 0.0098, 0.8532], ["Hf", 0.1578, 0.1527, 0.935], ["O", 0.1094, 0.4379, 0.8992], ["O", 0.8062, 0.1571, 0.9634], ["O", 0.0055, 0.8268, 0.676], ["Hf", 0.931, 0.2089, 0.8705], ["O", 0.6008, 0.4025, 0.7534], ["Hf", 0.4733, 0.6896, 0.7206], ["Hf", 0.5984, 0.0534, 0.8222], ["O", 0.8304, 0.8558, 0.9103], ["Hf", 0.7114, 0.7114, 0.9383], ["O", 0.2843, 0.746, 0.8612], ["O", 0.2205, 0.7103, 0.9154], ["O", 0.6694, 0.3337, 0.6335], ["Hf", 0.8811, 0.7889, 0.7138], ["O", 0.6446, 0.5296, 0.9103], ["Hf", 0.7134, 0.9954, 0.6627], ["O", 0.4663, 0.3504, 0.8614], ["O", 0.5966, 0.9206, 0.8556], ["O", 0.3393, 0.1883, 0.9633], ["Hf", 0.6933, 0.5221, 0.8647], ["Hf", 0.699, 0.8204, 0.8367], ["O", 0.4802, 0.3542, 0.6884], ["O", 0.5769, 0.1058, 0.7793], ["O", 0.0511, 0.3964, 0.8465], ["Hf", 0.0744, 0.6095, 0.8789], ["O", 0.6786, 0.7295, 0.7323], ["Hf", 0.3291, 0.3988, 0.6643], ["Dy", 0.7633, 0.5808, 0.7789], ["O", 0.5235, 0.8781, 0.6852], ["O", 0.3381, 0.6878, 0.9652], ["Hf", 0.4534, 0.7847, 0.8853], ["O", 0.0161, 0.0066, 0.6307], ["Hf", 0.1991, 0.5285, 0.9383], ["Hf", 0.3526, 0.8442, 0.6601], ["O", 0.522, 0.6499, 0.8592], ["Hf", 0.8959, 0.4377, 0.8258], ["O", 0.6612, 0.239, 0.7083], ["Hf", 0.3745, 0.1475, 0.877], ["Hf", 0.5184, 0.3572, 0.9364], ["Hf", 0.4213, 0.313, 0.7324], ["O", 0.8517, 0.4756, 0.8709], ["Hf", 0.6682, 0.3616, 0.6777], ["O", 0.8843, 0.164, 0.6827], ["O", 0.2889, 0.7132, 0.7348], ["O", 0.5004, 0.5068, 0.6305], ["O", 0.2028, 0.211, 0.6849], ["O", 0.6605, 0.8271, 0.9643], ["O", 0.316, 0.1903, 0.6324], ["O", 0.1666, 0.4285, 0.684], ["O", 0.3411, 0.0527, 0.7403], ["O", 0.8702, 0.4382, 0.7831], ["Dy", 0.7674, 0.2569, 0.7502], ["O", 0.8529, 0.0928, 0.7483], ["O", 0.7976, 0.1863, 0.9011], ["O", 0.6562, 0.3139, 0.9618], ["O", 0.7632, 0.5893, 0.6814], ["O", 0.1655, 0.8403, 0.9666], ["O", 0.5344, 0.2105, 0.9097], ["O", 0.3377, 0.6897, 0.6301], ["O", 0.032, 0.5031, 0.9629], ["O", 0.9176, 0.85, 0.761], ["O", 0.0555, 0.6591, 0.8328], ["O", 0.5279, 0.9928, 0.6322], ["O", 0.9975, 0.3877, 0.7331], ["O", 0.7247, 0.4846, 0.8233], ["Hf", 0.4004, 0.9227, 0.7642], ["Hf", 0.1623, 0.0316, 0.6634], ["O", 0.4003, 0.6076, 0.9109], ["O", 0.0263, 0.756, 0.8894], ["O", 0.2349, 0.0219, 0.9135], ["O", 0.4401, 0.0587, 0.8473], ["O", 0.1659, 0.3489, 0.6307], ["Hf", 0.9944, 0.3437, 0.6575], ["Dy", 0.3279, 0.4478, 0.8771], ["Dy", 0.0517, 0.2211, 0.7207], ["O", 0.814, 0.7368, 0.8558], ["O", 0.1545, 0.8175, 0.6302], ["O", 0.5025, 0.9451, 0.9135], ["O", 0.1756, 0.3355, 0.9608], ["O", 0.1813, 0.9994, 0.8541], ["O", 0.4008, 0.8647, 0.8061], ["Hf", 0.6654, 0.6749, 0.6563], ["O", 0.0017, 0.5017, 0.6279], ["O", 0.9611, 0.6626, 0.7291], ["O", 0.0178, 0.019, 0.9639], ["O", 0.4847, 0.0092, 0.9645], ["Hf", 0.3051, 0.9006, 0.9358], ["Hf", 0.6628, 0.1389, 0.9332], ["Hf", 0.9783, 0.6505, 0.6568], ["O", 0.8258, 0.6641, 0.6283], ["O", 0.217, 0.2122, 0.7538], ["O", 0.7187, 0.9718, 0.8047], ["O", 0.6867, 0.7228, 0.7979]]}, "structure_after_r2scan": {"lattice_angstrom": [[9.228, 5.328, 0.0], [-9.228, 5.328, 0.0], [0.0, 0.0, 46.082]], "sites_fractional": [["Si", 0.0009, 0.4996, 0.5926], ["Si", 0.1639, 0.8297, 0.5949], ["Si", 0.0023, 0.0006, 0.596], ["Si", 0.1662, 0.3336, 0.5945], ["Si", 0.3335, 0.6692, 0.5953], ["Si", 0.3299, 0.1706, 0.5978], ["Si", 0.4981, 0.4982, 0.5943], ["Si", 0.6667, 0.8341, 0.5935], ["Si", 0.5047, 0.9991, 0.5968], ["Si", 0.6666, 0.3322, 0.5971], ["Si", 0.8327, 0.6663, 0.5928], ["Si", 0.8323, 0.1649, 0.5944], ["C", 0.167, 0.6666, 0.5804], ["C", 0.3345, 0.0015, 0.5844], ["C", 0.1664, 0.1676, 0.5814], ["C", 0.3328, 0.5007, 0.5816], ["C", 0.5007, 0.834, 0.5809], ["C", 0.4998, 0.3319, 0.5826], ["C", 0.6648, 0.6658, 0.5809], ["C", 0.8347, 0.9998, 0.5814], ["C", 0.6664, 0.1669, 0.5822], ["C", 0.8316, 0.498, 0.5811], ["C", 0.0001, 0.8337, 0.5809], ["C", 0.9993, 0.3315, 0.5809], ["Si", 0.1669, 0.6669, 0.5398], ["Si", 0.3338, 0.0007, 0.5414], ["Si", 0.1667, 0.1667, 0.5405], ["Si", 0.3331, 0.5001, 0.5403], ["Si", 0.4999, 0.8336, 0.5402], ["Si", 0.4997, 0.3323, 0.5408], ["Si", 0.6659, 0.6664, 0.5398], ["Si", 0.8339, 0.0001, 0.5402], ["Si", 0.6661, 0.1666, 0.5407], ["Si", 0.8324, 0.499, 0.54], ["Si", 0.0003, 0.8337, 0.5401], ["Si", 0.9998, 0.3325, 0.5399], ["C", 0.1667, 0.5, 0.5265], ["C", 0.3333, 0.8333, 0.5265], ["C", 0.1667, 1.0, 0.5265], ["C", 0.3333, 0.3333, 0.5265], ["C", 0.5, 0.6667, 0.5265], ["C", 0.5, 0.1667, 0.5265], ["C", 0.6667, 0.5, 0.5265], ["C", 0.8333, 0.8333, 0.5265], ["C", 0.6667, 1.0, 0.5265], ["C", 0.8333, 0.3333, 0.5265], ["C", 0.0, 0.6667, 0.5265], ["C", 0.0, 0.1667, 0.5265], ["Si", 0.1667, 0.5, 0.4854], ["Si", 0.3333, 0.8333, 0.4854], ["Si", 0.1667, 1.0, 0.4854], ["Si", 0.3333, 0.3333, 0.4854], ["Si", 0.5, 0.6667, 0.4854], ["Si", 0.5, 0.1667, 0.4854], ["Si", 0.6667, 0.5, 0.4854], ["Si", 0.8333, 0.8333, 0.4854], ["Si", 0.6667, 1.0, 0.4854], ["Si", 0.8333, 0.3333, 0.4854], ["Si", 0.0, 0.6667, 0.4854], ["Si", 0.0, 0.1667, 0.4854], ["C", 0.1667, 0.6667, 0.4717], ["C", 0.3333, 0.0, 0.4717], ["C", 0.1667, 0.1667, 0.4717], ["C", 0.3333, 0.5, 0.4717], ["C", 0.5, 0.8333, 0.4717], ["C", 0.5, 0.3333, 0.4717], ["C", 0.6667, 0.6667, 0.4717], ["C", 0.8333, 0.0, 0.4717], ["C", 0.6667, 0.1667, 0.4717], ["C", 0.8333, 0.5, 0.4717], ["C", 0.0, 0.8333, 0.4717], ["C", 0.0, 0.3333, 0.4717], ["Si", 0.1667, 0.6667, 0.4308], ["Si", 0.3333, 0.0, 0.4308], ["Si", 0.1667, 0.1667, 0.4308], ["Si", 0.3333, 0.5, 0.4308], ["Si", 0.5, 0.8333, 0.4308], ["Si", 0.5, 0.3333, 0.4308], ["Si", 0.6667, 0.6667, 0.4308], ["Si", 0.8333, 0.0, 0.4308], ["Si", 0.6667, 0.1667, 0.4308], ["Si", 0.8333, 0.5, 0.4308], ["Si", 0.0, 0.8333, 0.4308], ["Si", 0.0, 0.3333, 0.4308], ["C", 1.0, 0.5, 0.4172], ["C", 0.1667, 0.8333, 0.4172], ["C", 0.0, 0.0, 0.4172], ["C", 0.1667, 0.3333, 0.4172], ["C", 0.3333, 0.6667, 0.4172], ["C", 0.3333, 0.1667, 0.4172], ["C", 0.5, 0.5, 0.4172], ["C", 0.6667, 0.8333, 0.4172], ["C", 0.5, 1.0, 0.4172], ["C", 0.6667, 0.3333, 0.4172], ["C", 0.8333, 0.6667, 0.4172], ["C", 0.8333, 0.1667, 0.4172], ["Si", 1.0, 0.5, 0.3761], ["Si", 0.1667, 0.8333, 0.3761], ["Si", 0.0, 0.0, 0.3761], ["Si", 0.1667, 0.3333, 0.3761], ["Si", 0.3333, 0.6667, 0.3761], ["Si", 0.3333, 0.1667, 0.3761], ["Si", 0.5, 0.5, 0.3761], ["Si", 0.6667, 0.8333, 0.3761], ["Si", 0.5, 1.0, 0.3761], ["Si", 0.6667, 0.3333, 0.3761], ["Si", 0.8333, 0.6667, 0.3761], ["Si", 0.8333, 0.1667, 0.3761], ["C", 0.1667, 0.6667, 0.3624], ["C", 0.3333, 0.0, 0.3624], ["C", 0.1667, 0.1667, 0.3624], ["C", 0.3333, 0.5, 0.3624], ["C", 0.5, 0.8333, 0.3624], ["C", 0.5, 0.3333, 0.3624], ["C", 0.6667, 0.6667, 0.3624], ["C", 0.8333, 0.0, 0.3624], ["C", 0.6667, 0.1667, 0.3624], ["C", 0.8333, 0.5, 0.3624], ["C", 0.0, 0.8333, 0.3624], ["C", 0.0, 0.3333, 0.3624], ["H", 0.1667, 0.6667, 0.3392], ["H", 0.3333, 0.0, 0.3392], ["H", 0.1667, 0.1667, 0.3392], ["H", 0.3333, 0.5, 0.3392], ["H", 0.5, 0.8333, 0.3392], ["H", 0.5, 0.3333, 0.3392], ["H", 0.6667, 0.6667, 0.3392], ["H", 0.8333, 0.0, 0.3392], ["H", 0.6667, 0.1667, 0.3392], ["H", 0.8333, 0.5, 0.3392], ["H", 0.0, 0.8333, 0.3392], ["H", 0.0, 0.3333, 0.3392], ["Si", 0.0048, 0.4994, 0.9983], ["Si", 0.1635, 0.8325, 0.0019], ["Si", 0.0004, 0.0002, 0.9998], ["Si", 0.1661, 0.3303, 0.9983], ["Si", 0.3341, 0.6724, 0.9999], ["Si", 0.3333, 0.1684, 1.0], ["Si", 0.5042, 0.5023, 0.9998], ["Si", 0.6655, 0.8321, 0.9995], ["Si", 0.4966, 0.0002, 0.0006], ["Si", 0.6667, 0.329, 0.9988], ["Si", 0.8347, 0.6671, 0.0002], ["Si", 0.8282, 0.1627, 0.9986], ["C", 0.166, 0.6662, 0.0142], ["C", 0.3318, 0.0015, 0.014], ["C", 0.1674, 0.1675, 0.0134], ["C", 0.3336, 0.5008, 0.0116], ["C", 0.5009, 0.8354, 0.0135], ["C", 0.5019, 0.3338, 0.0129], ["C", 0.6675, 0.6669, 0.014], ["C", 0.8328, 0.9992, 0.0127], ["C", 0.6649, 0.1653, 0.0136], ["C", 0.8348, 0.4978, 0.0116], ["C", 0.9981, 0.8335, 0.0142], ["C", 0.9991, 0.3298, 0.0121], ["Si", 0.1662, 0.6661, 0.0547], ["Si", 0.3332, 0.0007, 0.0548], ["Si", 0.1667, 0.167, 0.0544], ["Si", 0.3331, 0.4999, 0.0539], ["Si", 0.5002, 0.8338, 0.0545], ["Si", 0.5005, 0.3333, 0.0543], ["Si", 0.6668, 0.6668, 0.0546], ["Si", 0.8332, 0.9998, 0.0541], ["Si", 0.6663, 0.1665, 0.0545], ["Si", 0.8336, 0.4992, 0.0538], ["Si", 0.9992, 0.8334, 0.0548], ["Si", 0.9998, 0.3323, 0.0538], ["C", 0.1667, 0.5, 0.0682], ["C", 0.3333, 0.8333, 0.0682], ["C", 0.1667, 1.0, 0.0682], ["C", 0.3333, 0.3333, 0.0682], ["C", 0.5, 0.6667, 0.0682], ["C", 0.5, 0.1667, 0.0682], ["C", 0.6667, 0.5, 0.0682], ["C", 0.8333, 0.8333, 0.0682], ["C", 0.6667, 1.0, 0.0682], ["C", 0.8333, 0.3333, 0.0682], ["C", 0.0, 0.6667, 0.0682], ["C", 0.0, 0.1667, 0.0682], ["Si", 0.1667, 0.5, 0.1093], ["Si", 0.3333, 0.8333, 0.1093], ["Si", 0.1667, 1.0, 0.1093], ["Si", 0.3333, 0.3333, 0.1093], ["Si", 0.5, 0.6667, 0.1093], ["Si", 0.5, 0.1667, 0.1093], ["Si", 0.6667, 0.5, 0.1093], ["Si", 0.8333, 0.8333, 0.1093], ["Si", 0.6667, 1.0, 0.1093], ["Si", 0.8333, 0.3333, 0.1093], ["Si", 0.0, 0.6667, 0.1093], ["Si", 0.0, 0.1667, 0.1093], ["C", 0.1667, 0.6667, 0.123], ["C", 0.3333, 0.0, 0.123], ["C", 0.1667, 0.1667, 0.123], ["C", 0.3333, 0.5, 0.123], ["C", 0.5, 0.8333, 0.123], ["C", 0.5, 0.3333, 0.123], ["C", 0.6667, 0.6667, 0.123], ["C", 0.8333, 0.0, 0.123], ["C", 0.6667, 0.1667, 0.123], ["C", 0.8333, 0.5, 0.123], ["C", 0.0, 0.8333, 0.123], ["C", 0.0, 0.3333, 0.123], ["Si", 0.1667, 0.6667, 0.1639], ["Si", 0.3333, 0.0, 0.1639], ["Si", 0.1667, 0.1667, 0.1639], ["Si", 0.3333, 0.5, 0.1639], ["Si", 0.5, 0.8333, 0.1639], ["Si", 0.5, 0.3333, 0.1639], ["Si", 0.6667, 0.6667, 0.1639], ["Si", 0.8333, 0.0, 0.1639], ["Si", 0.6667, 0.1667, 0.1639], ["Si", 0.8333, 0.5, 0.1639], ["Si", 0.0, 0.8333, 0.1639], ["Si", 0.0, 0.3333, 0.1639], ["C", 1.0, 0.5, 0.1775], ["C", 0.1667, 0.8333, 0.1775], ["C", 0.0, 0.0, 0.1775], ["C", 0.1667, 0.3333, 0.1775], ["C", 0.3333, 0.6667, 0.1775], ["C", 0.3333, 0.1667, 0.1775], ["C", 0.5, 0.5, 0.1775], ["C", 0.6667, 0.8333, 0.1775], ["C", 0.5, 1.0, 0.1775], ["C", 0.6667, 0.3333, 0.1775], ["C", 0.8333, 0.6667, 0.1775], ["C", 0.8333, 0.1667, 0.1775], ["Si", 1.0, 0.5, 0.2186], ["Si", 0.1667, 0.8333, 0.2186], ["Si", 0.0, 0.0, 0.2186], ["Si", 0.1667, 0.3333, 0.2186], ["Si", 0.3333, 0.6667, 0.2186], ["Si", 0.3333, 0.1667, 0.2186], ["Si", 0.5, 0.5, 0.2186], ["Si", 0.6667, 0.8333, 0.2186], ["Si", 0.5, 1.0, 0.2186], ["Si", 0.6667, 0.3333, 0.2186], ["Si", 0.8333, 0.6667, 0.2186], ["Si", 0.8333, 0.1667, 0.2186], ["C", 0.1667, 0.6667, 0.2322], ["C", 0.3333, 0.0, 0.2322], ["C", 0.1667, 0.1667, 0.2322], ["C", 0.3333, 0.5, 0.2322], ["C", 0.5, 0.8333, 0.2322], ["C", 0.5, 0.3333, 0.2322], ["C", 0.6667, 0.6667, 0.2322], ["C", 0.8333, 0.0, 0.2322], ["C", 0.6667, 0.1667, 0.2322], ["C", 0.8333, 0.5, 0.2322], ["C", 0.0, 0.8333, 0.2322], ["C", 0.0, 0.3333, 0.2322], ["H", 0.1667, 0.6667, 0.2555], ["H", 0.3333, 0.0, 0.2555], ["H", 0.1667, 0.1667, 0.2555], ["H", 0.3333, 0.5, 0.2555], ["H", 0.5, 0.8333, 0.2555], ["H", 0.5, 0.3333, 0.2555], ["H", 0.6667, 0.6667, 0.2555], ["H", 0.8333, 0.0, 0.2555], ["H", 0.6667, 0.1667, 0.2555], ["H", 0.8333, 0.5, 0.2555], ["H", 0.0, 0.8333, 0.2555], ["H", 0.0, 0.3333, 0.2555], ["O", 0.0641, 0.1295, 0.8941], ["O", 0.3171, 0.9922, 0.6737], ["Hf", 0.1376, 0.9845, 0.7553], ["O", 0.8344, 0.6726, 0.9647], ["O", 0.1604, 0.6784, 0.679], ["Hf", 0.9753, 0.8918, 0.8784], ["O", 0.5245, 0.5056, 0.9638], ["Hf", 0.2238, 0.8402, 0.8296], ["O", 0.7631, 0.8461, 0.6811], ["O", 0.539, 0.8384, 0.7512], ["O", 0.7711, 0.2014, 0.8372], ["O", 0.3825, 0.4638, 0.7316], ["O", 0.0414, 0.9795, 0.7164], ["O", 0.8342, 0.1629, 0.6304], ["Hf", 0.7352, 0.8744, 0.7663], ["O", 0.3346, 0.2959, 0.9125], ["O", 0.6728, 0.8339, 0.6298], ["O", 0.9059, 0.4449, 0.6793], ["O", 0.4759, 0.5929, 0.6794], ["O", 0.1934, 0.8863, 0.7875], ["Hf", 0.0815, 0.5656, 0.7173], ["O", 0.8778, 0.9881, 0.8528], ["Hf", 0.1543, 0.1351, 0.9345], ["O", 0.1022, 0.4191, 0.9002], ["O", 0.8019, 0.151, 0.9636], ["O", 0.0023, 0.8173, 0.6763], ["Hf", 0.9237, 0.1876, 0.8704], ["O", 0.5927, 0.3732, 0.7511], ["Hf", 0.4653, 0.6705, 0.7205], ["Hf", 0.59, 0.0321, 0.8216], ["O", 0.8433, 0.8482, 0.912], ["Hf", 0.711, 0.7016, 0.9385], ["O", 0.2754, 0.722, 0.8607], ["O", 0.2111, 0.692, 0.9147], ["O", 0.6698, 0.3318, 0.6331], ["Hf", 0.8743, 0.7727, 0.7137], ["O", 0.6424, 0.5191, 0.9104], ["Hf", 0.7094, 0.9876, 0.6633], ["O", 0.4585, 0.33, 0.8619], ["O", 0.5878, 0.8988, 0.8551], ["O", 0.3362, 0.1836, 0.9636], ["Hf", 0.6818, 0.5023, 0.8646], ["Hf", 0.6896, 0.7985, 0.8361], ["O", 0.482, 0.3436, 0.688], ["O", 0.5668, 0.083, 0.7788], ["O", 0.0395, 0.3811, 0.8477], ["Hf", 0.0653, 0.5845, 0.878], ["O", 0.6705, 0.7091, 0.7323], ["Hf", 0.3274, 0.3863, 0.6638], ["Dy", 0.7506, 0.5551, 0.7775], ["O", 0.5174, 0.8643, 0.6852], ["O", 0.3312, 0.6866, 0.9644], ["Hf", 0.4451, 0.7658, 0.8848], ["O", 0.0139, 0.0026, 0.6311], ["Hf", 0.193, 0.5143, 0.9386], ["Hf", 0.3492, 0.8367, 0.66], ["O", 0.5149, 0.6288, 0.8596], ["Hf", 0.882, 0.4166, 0.8254], ["O", 0.6621, 0.2141, 0.7044], ["Hf", 0.3692, 0.1275, 0.8773], ["Hf", 0.5147, 0.3468, 0.9366], ["Hf", 0.4099, 0.2923, 0.7307], ["O", 0.8385, 0.4549, 0.8707], ["Hf", 0.6673, 0.3496, 0.6767], ["O", 0.8888, 0.1522, 0.6826], ["O", 0.2798, 0.691, 0.735], ["O", 0.498, 0.5009, 0.6305], ["O", 0.2092, 0.2032, 0.6871], ["O", 0.6595, 0.8185, 0.9642], ["O", 0.3142, 0.1869, 0.6332], ["O", 0.1628, 0.416, 0.6847], ["O", 0.3319, 0.0299, 0.74], ["O", 0.8535, 0.4124, 0.7827], ["Dy", 0.7552, 0.2352, 0.7487], ["O", 0.8431, 0.0745, 0.7484], ["O", 0.7906, 0.1611, 0.9011], ["O", 0.6525, 0.3079, 0.9623], ["O", 0.7604, 0.5791, 0.6812], ["O", 0.1632, 0.8363, 0.9669], ["O", 0.5322, 0.1983, 0.9101], ["O", 0.3346, 0.6836, 0.6302], ["O", 0.0308, 0.498, 0.9633], ["O", 0.9105, 0.8318, 0.7605], ["O", 0.0465, 0.6368, 0.8318], ["O", 0.5225, 0.9887, 0.6326], ["O", 0.988, 0.3701, 0.7335], ["O", 0.7142, 0.4666, 0.8228], ["Hf", 0.3896, 0.8991, 0.7642], ["Hf", 0.1575, 0.0222, 0.6639], ["O", 0.392, 0.5899, 0.9109], ["O", 0.0222, 0.7364, 0.8874], ["O", 0.2341, 0.0057, 0.9144], ["O", 0.4345, 0.0373, 0.8481], ["O", 0.1639, 0.3423, 0.6309], ["Hf", 0.9932, 0.3341, 0.6574], ["Dy", 0.3173, 0.4268, 0.8774], ["Dy", 0.0452, 0.2055, 0.7211], ["O", 0.804, 0.7171, 0.8562], ["O", 0.1513, 0.813, 0.6306], ["O", 0.4972, 0.9262, 0.9134], ["O", 0.1729, 0.3274, 0.9612], ["O", 0.1763, 0.981, 0.854], ["O", 0.391, 0.843, 0.8061], ["Hf", 0.6632, 0.6671, 0.656], ["O", 0.9999, 0.4951, 0.6283], ["O", 0.9549, 0.6452, 0.7288], ["O", 0.0159, 0.0129, 0.9645], ["O", 0.483, 0.0016, 0.9646], ["Hf", 0.3012, 0.8775, 0.9366], ["Hf", 0.6565, 0.1245, 0.9332], ["Hf", 0.9759, 0.6425, 0.6567], ["O", 0.8251, 0.6611, 0.6285], ["O", 0.2099, 0.1928, 0.7541], ["O", 0.7108, 0.9507, 0.8045], ["O", 0.6806, 0.7017, 0.7974]]}, "definitions": "The barrier for holes is the channel's valence edge less the insulator's, and that for electrons is the insulator's conduction edge less the channel's. By our own rule, the glass's valence edge passes over one filled level for every 20 anions, which in oxides usually puts it 0.2 to 0.7 eV under the highest, and with nitrogen can put it further. Its conduction edge passes over up to as many empty levels that are spread over fewer than ten atoms.", "run_times": ["r²SCAN and HSE06 on the channel's crystal in our DFT code (8 atoms): 8 s on 16 vCPUs (Intel Xeon).", "melt, quench and vibrations of the glass with PET-MAD, 6 runs (103 atoms): 875 to 1,876 s each on 4 vCPUs (AMD EPYC, Intel Xeon).", "r²SCAN relaxation of the glass in our DFT code, 6 runs (103 atoms): 170 to 494 s each on 16 vCPUs (AMD EPYC, Intel Xeon).", "levels of the glass in our DFT code, once with HSE06 and twice with dielectric-dependent PBE0, 6 runs (103 atoms): 437 to 1,045 s each on 16 vCPUs (AMD EPYC, Intel Xeon).", "melt and quench of the insulator on the channel with PET-MAD, 10 runs (283 atoms): 906 to 2,776 s each on 16 vCPUs (AMD EPYC, Intel Xeon).", "r²SCAN relaxation of the stack in our DFT code, 10 runs (379 atoms): 238 to 1,894 s each on 16 vCPUs (AMD EPYC, Intel Xeon)."]}